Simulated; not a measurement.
{"formula": "RbCuThSe3", "space_group": "Cmcm", "property": "relaxed structure and formation energy", "method": {"name": "r²SCAN+rVV10", "program": "our DFT code"}, "notes": ["A learned potential took the relaxation's first steps, and DFT finished it. No distortion of lower symmetry was looked for, except any that an order of spins or orbitals brings, so the crystal may be unstable against one.", "The values with spin–orbit coupling rest on a further run, with no atom moved. All the others leave it out. In our tests on ThN and ThTe, the coupling raised the formation energy by 0.01 eV per atom in our DFT code, but by 0.06 and 0.03 in VASP.", "The hull is built from a list of measured and predicted phases of these elements, in the same method. Most of those were relaxed by a learned potential and then loosely by DFT, which in a few left the potential's cell as it was.", "In our tests the cohesive energies of 22 transition metals missed by 0.4 eV per atom on average, and a compound carries its elements' errors in proportion.", "In our tests the cohesive energies of Th to Cm missed by up to 1 eV per atom.", "A label such as Se1 counts that element's sites, in the structure's order.", "The formation energy is relative to bcc Rb, fcc Cu, fcc Th and trigonal Se.", "Our list of phases has no other structure of this formula, so none was compared.", "Thorium has no stable isotope, so this crystal is radioactive.", "r²SCAN+rVV10 puts Cu's and Ag's filled d levels too high, so such a compound's gap is typically 0.6 to 1.1 eV too narrow, and can close."], "structure": {"cell": {"a": 4.206, "b": 14.862, "c": 10.913}, "sites": [["Rb", "4c", 0, 0.2564, 0.25], ["Cu", "4c", 0, 0.5328, 0.25], ["Th", "4a", 0, 0, 0], ["Se", "4c", 0, 0.9369, 0.25], ["Se", "8f", 0, 0.3736, 0.5657]], "relaxed_in": "r²SCAN+rVV10", "before_relaxation": {"source": "a calculated one from the Open Quantum Materials Database", "space_group": "Cmcm", "cell": {"a": 4.217, "b": 15.188, "c": 10.966}, "sites": [["Rb", "4c", 0, 0.2572, 0.25], ["Cu", "4c", 0, 0.5327, 0.25], ["Th", "4a", 0, 0, 0], ["Se", "4c", 0, 0.9379, 0.25], ["Se", "8f", 0, 0.3751, 0.5644]]}}, "values": {"formation_energy_eV_per_atom": -1.539, "energy_above_hull_meV_per_atom": 0, "cohesive_energy_eV_per_atom": 4.78, "band_gap_eV": 1.93, "gap_is_direct": false, "least_direct_gap_eV": 1.97, "density_g_per_cm3": 6.02, "volume_Å3_per_atom": 28.43, "magnetic_order": "none", "formation_energy_with_spin_orbit_eV_per_atom": -1.538, "band_gap_with_spin_orbit_eV": 1.9, "least_direct_gap_with_spin_orbit_eV": 1.95, "dimensions_of_bonding": 3, "is_polar": false, "nearest_neighbours_Å": {"Cu–Se": 2.45, "Th–Se": 2.89, "Rb–Se": 3.41}, "neighbours": {"Rb": "8 Se (2 at 3.41, 4 at 3.49 and 2 at 3.86 Å)", "Cu": "4 Se (2 at 2.45 and 2 at 2.54 Å) and 4 Th at 3.48 Å [CuSe₄ tetrahedron]", "Th": "6 Se (2 at 2.89 and 4 at 2.91 Å) and 4 Cu at 3.48 Å [ThSe₆ octahedron]", "Se1": "2 Cu at 2.54 Å (112° apart), 2 Th at 2.89 Å and 2 Rb at 3.41 Å", "Se2": "1 Cu at 2.45 Å, 2 Th at 2.91 Å and 3 Rb (2 at 3.49 and 1 at 3.86 Å)"}, "shortest_distances_of_other_pairs_Å": {"Rb–Cu": 3.93}, "lowest_mixture_of_other_formulas": [{"formula": "Rb2Cu2ThSe4", "space_group": "C2/m", "share_of_atoms": 0.667, "formation_energy_eV_per_atom": -1.307, "structure_is_from": "Alexandria"}, {"formula": "Rb2Th7Se15", "space_group": "P2_1/c", "share_of_atoms": 0.222, "formation_energy_eV_per_atom": -1.998}, {"formula": "Cu2Th3Se7", "space_group": "P6_3", "share_of_atoms": 0.111, "formation_energy_eV_per_atom": -1.596, "structure_is_by_analogy": true}], "energy_above_that_mixture_meV_per_atom": -47}, "notes_on_the_results": {"notes": ["Through its 4 Se, Cu shares edges with 4 Th, and corners with 2 Cu (Cu–Se–Cu 112°). Through its 6 Se, Th shares edges with 4 Cu and 2 Th, and corners with 2 Th (Th–Se–Th 142°). That count leaves out Rb.", "The relaxed crystal is itself among the listed phases, one from Alexandria.", "No moments survive from a start with parallel spins.", "The band gap is indirect, from Γ to the zone-boundary point k = (0, 1, 0). The least direct gap lies at the zone-boundary point k = (0, 1, 0). Here k is in the reciprocal axes of the conventional cell."], "on_the_method": {"known_error": "On compounds with a large volume per atom in our tests, it missed measured formation enthalpies by 0.06 eV per atom and volumes by 1.7% on average. Its competing phases and elements may have used any of our builds. Put on one zero, their energies agreed within 0.13 meV per atom in nine of ten, but about one magnetic run in fifty ended in another state."}}, "run_times": {"relaxation_and_ground_state": ["The learned potential PET-MAD, first guess at the structure, which DFT may not use (12 atoms): 10 s on 4 vCPUs (AMD EPYC).", "Our DFT code, r²SCAN+rVV10 single point, 3 runs (12 atoms): from 25 s (24 k-points) to 35 s (24 k-points, spin-polarised) on 4 vCPUs (Intel Xeon), summing to 90 s.", "Our DFT code, r²SCAN+rVV10 relaxation (12 atoms, 24 k-points, 6 steps): 30 s on 4 vCPUs (Intel Xeon).", "Our DFT code, r²SCAN+rVV10 single point with band energies (12 atoms, 48 k-points, bands at 52 k-points): 20 s on 16 vCPUs (Intel Xeon).", "Our DFT code, r²SCAN+rVV10 single point with band energies (12 atoms, 48 k-points, bands at 8 k-points): 25 s on 4 vCPUs (Intel Xeon).", "Our DFT code, r²SCAN+rVV10+SOC single point with band energies (12 atoms, 24 k-points, bands at 8 k-points): 11 s on 16 vCPUs (AMD EPYC).", "Together these used 19 vCPU-minutes."]}}